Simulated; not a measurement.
{"formula": "KNiPO4·H2O", "space_group": "Pmn2_1", "property": "dielectric response", "method": {"name": "r²SCAN+U (U = 2.4 eV on Ni) finite displacements for the vibrations and the Born charges, by forces and Berry phases, and HSE06 perturbation theory for the electronic permittivity, at 0 K, in its magnetic order and averaged over that order's domains", "program": "dft", "known_error": "In our tests of this method on magnetic insulators in which HSE06 gave a value, most of them with a U, the electronic permittivity was typically 5% from the measured one (12 crystals, whose mean errors reached 10%), and the static one typically 7% (15, many measured at room temperature, whose mean errors reached 21%), but no tested crystal was molecular or hydrogen-bonded."}, "notes": ["Perturbation theory here doesn't take r²SCAN with spin, so the electronic permittivity is HSE06's, on the same structure.", "Harmonic stretches of bonds to H lie several per cent above the real ones.", "Any group that turns in the real crystal, and would add to the static permittivity, is held here in one orientation.", "The indices and the reflectance, at normal incidence, hold well below the gap and above the vibrations, and the polarisability is by Clausius and Mossotti's relation. A single permittivity is a mean over directions, and the single index and the reflectance follow from the mean electronic permittivity. The principal indices are listed lowest first, and the birefringence is their spread.", "Tensors have x along a and y in the plane of a and b, and a Born tensor is that of the atom at its site's listed position, with a row for each direction of the field. An element's sites are numbered in the structure's order.", "The listed frequencies are harmonic, at Γ and transverse, with each degenerate set given once. Stability away from Γ wasn't calculated.", "The remaining notes are on the crystal's structure and ground state.", "In our tests on oxides of divalent Mn or Ni, the gap in r²SCAN with a U was mostly too narrow, by up to 1.8 eV.", "r²SCAN+U can choose the wrong magnetic order, or give one to a crystal that really has none."], "caution": "Some of these results are doubtful; see the notes after them.", "structure": {"cell": {"a": 5.544, "b": 8.208, "c": 4.723}, "sites": [["K", "2a", 0, 0.0459, 0], ["Ni", "2a", 0, 0.4837, 0.1341], ["H", "4b", 0.1403, 0.308, 0.5515], ["P", "2a", 0, 0.7104, 0.5596], ["O", "2a", 0, 0.2911, 0.4296], ["O", "2a", 0, 0.6814, 0.8792], ["O", "2a", 0, 0.8916, 0.4966], ["O", "4b", 0.2221, 0.6243, 0.4155]], "relaxed_in": "r²SCAN+U (U = 2.4 eV on Ni)", "starting_structure": "a calculated one from the Materials Project"}, "values": {"static_permittivity": 7.06, "electronic_permittivity": 2.64, "ionic_permittivity": 4.41, "refractive_index": 1.63, "principal_refractive_indices": [1.596, 1.629, 1.653], "birefringence": 0.057, "reflectance_below_the_gap": 0.057, "electronic_polarisability_Å3_per_formula_unit": 9.08, "static_permittivity_tensor": [[8.79, 0, 0], [0, 6.3, 0], [0, 0, 6.08]], "electronic_permittivity_tensor": [[2.66, 0, 0], [0, 2.55, 0], [0, 0, 2.73]], "born_charges_e": [{"site": "K", "mean": 1.23, "tensor": [[1.14, 0, 0], [0, 1.41, 0.02], [0, 0.03, 1.15]]}, {"site": "Ni", "mean": 2.0, "tensor": [[2.07, 0, 0], [0, 1.69, 0.07], [0, 0.04, 2.24]]}, {"site": "H", "mean": 0.6, "tensor": [[0.75, 0.06, 0.19], [0.04, 0.35, 0.04], [0.15, 0.09, 0.69]]}, {"site": "P", "mean": 3.35, "tensor": [[3.18, 0, 0], [0, 3.34, 0.03], [0, 0.24, 3.53]]}, {"site": "O1", "mean": -1.09, "tensor": [[-1.19, 0, 0], [0, -0.96, 0.16], [0, 0.14, -1.12]]}, {"site": "O2", "mean": -1.64, "tensor": [[-1.19, 0, 0], [0, -1.25, 0.4], [0, 0.42, -2.49]]}, {"site": "O3", "mean": -1.61, "tensor": [[-1.22, 0, 0], [0, -2.28, 0.22], [0, 0.16, -1.33]]}, {"site": "O4", "mean": -1.72, "tensor": [[-2.14, 0.43, 0.17], [0.35, -1.33, -0.23], [0.11, -0.28, -1.68]]}], "infrared_active_frequencies_cm-1": [91, 100, 117, 118, 134, 135, 167, 172, 184, 186, 203, 225, 232, 245, 261, 263, 277, 290, 306, 320, 337, 337, 437, 452, 469, 549, 554, 555, 610, 626, 868, 872, 878, 907, 913, 919, 1028, 1038, 1101, 1152, 1560, 1567, 3515, 3521, 3543], "permittivity_that_each_adds": [0.08, 0.05, 0.12, 0.21, 0.62, 1.21, 0.0, 0.04, 0.01, 0.01, 0.0, 0.3, 0.3, 0.0, 0.33, 0.01, 0.0, 0.12, 0.04, 0.0, 0.1, 0.08, 0.0, 0.01, 0.0, 0.02, 0.04, 0.05, 0.1, 0.01, 0.0, 0.05, 0.03, 0.14, 0.03, 0.02, 0.12, 0.01, 0.08, 0.01, 0.02, 0.0, 0.01, 0.0, 0.01], "other_optical_frequencies_cm-1": [115, 151, 171, 175, 217, 270, 333, 437, 555, 879, 926, 3545], "highest_polar_longitudinal_frequency_cm-1": 3570}, "ground_state": {"method": "r²SCAN+U", "program": "dft", "energy_above_hull_meV_per_atom": 0, "magnetic_order": "antiferromagnetic"}, "notes_on_the_results": {"notes": ["Of the 4.41 that the ions add to the mean permittivity, 1.21 comes from the vibration at 135 cm⁻¹ (kinetic energy 65% H and 25% O) and 0.62 from that at 134 cm⁻¹ (64% K, 18% O and 14% Ni). The lowest vibration that adds 0.1 or more is at 117 cm⁻¹ (70% K and 18% O), and adds 0.12. The polar vibrations' mean frequency, weighted by what each adds and taken over inverse squares, is 169 cm⁻¹. That leaves out those under 100 cm⁻¹, which together add only 0.08.", "The lowest optical vibration's kinetic energy is 60% K, 27% O and 11% Ni, and the highest one's 92% H.", "In this method a strain lowers the structure's energy, so it is mechanically unstable, and these values are for it undistorted.", "For comparison, the crystal was relaxed again and calculated wholly in PBEsol, with a U of 6.2 eV on Ni. Its volume there is 0.4% smaller. Its gap on the k-mesh is then 4.03 eV. That gives a mean electronic permittivity of 2.88 and a static one of 7.27, with the lowest vibration at 88 cm⁻¹. That relaxation, and any run in PBEsol with phonons or Berry phases, count in this record's times, but not in its values."]}, "run_times": {"this_property": ["r²SCAN+U finite-difference Γ-point phonons with their ground state (40 atoms, 24 k-points, spin-polarised): 14 min on 16 vCPUs (AMD EPYC).", "r²SCAN+U single point with Berry-phase polarisation, 61 runs (40 atoms, 45 k-points, spin-polarised): 17 to 52 s each on 16 vCPUs (AMD EPYC), summing to 39 min.", "HSE06 single point (40 atoms, 9 k-points, spin-polarised): 47 s on 16 vCPUs (AMD EPYC).", "HSE06 DFPT permittivity and Born charges with their ground state (40 atoms, 9 k-points, further k-points of its own for the field's response, spin-polarised): 3.0 min on 32 vCPUs (AMD EPYC).", "PBEsol+U single point (40 atoms, 24 k-points, spin-polarised): 31 s on 4 vCPUs (AMD EPYC).", "PBEsol+U single point (40 atoms, 100 k-points, spin-polarised): 32 s on 16 vCPUs (AMD EPYC).", "PBEsol+U relaxation (40 atoms, 24 k-points, spin-polarised, 7 steps): 25 s on 16 vCPUs (AMD EPYC).", "PBEsol+U single point with band energies, 2 runs (40 atoms, 100 k-points, spin-polarised): 39 s (bands at 15 k-points) and 72 s (bands at 72 k-points) on 16 vCPUs (AMD EPYC).", "PBEsol+U DFPT Γ-point phonons, permittivity and Born charges with their ground state (40 atoms, 30 k-points, further k-points of its own for the field's response, spin-polarised): 3.5 min on 16 vCPUs (AMD EPYC).", "Together these used 18 vCPU-hours."]}}